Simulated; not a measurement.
{"material": "YSn₃ on AlGaN₂(0001)", "family": "contacts to nitride semiconductors", "design": {"semiconductor": "AlGaN2", "face": "(0001)", "contact": "YSn3"}, "name": "YSn₃ on AlGaN₂(0001)", "semiconductor": "AlGaN2", "semiconductor_face": "(0001)", "contact": "YSn3", "contact_structure": "relaxed from COD 4343790", "contact_space_group": "Pm-3m", "spin": "none, so any magnetic order is left out", "terminating_element": null, "segregated_element": null, "method": "Periodic cells of alternating semiconductor and contact, each with two interfaces and its own orientation of the contact, which takes the strain. The learned potential PET-MAD chose each cell's endings and arrangement. Our DFT code then relaxed all but the semiconductor's middle in r²SCAN (PAW, 480 eV). A barrier joins r²SCAN's Fermi level to the bulk's HSE06 band edges through the electrostatic potential in that middle, with spin–orbit coupling in the valence edge. It is the named face's, and the interface energy is the mean of that face's and the opposite one's. The interface energy is against the bulk semiconductor and the strained contact, whose strain energy is the learned potential's, at the chemical potentials given, which are in the middle of any range that is left free, and against the pure element for any added atoms. That with no reservoir has each cell at the potentials that favour it least, of those that the two crystals allow with the difference between the two mixed elements held as given. A relaxation has settled once its forces are under 0.12 eV/Å and the next step promises under 0.03 eV, or once they are under 0.35 eV/Å and two steps have gained under 0.03 eV.", "check_against_measurements": {"summary": "This method failed its comparison with measurements on such contacts. Against published electron barriers of 13 contacts on GaN and AlN, it was 1.16 eV off (root mean square), though studies of n-type and p-type layers differ by more than that among themselves. Within one study, the difference between two contacts was 1.00 eV off, which is worse than the 0.42 eV of predicting none. AlGaN₂, BN, most compounds and interface energies are unchecked. That comparison came before the search was made to favour stoichiometric faces, and a rerun of most of its cases was still worse than predicting none. The calculated gaps of GaN and AlN are 3.15 and 5.61 eV, against a measured 3.43 (Liu et al., MRS Proceedings) and 6.02 (Physical Review B 82, 075208, 2010). So these values are this method's, and aren't known to be a real contact's.", "properties": {}}, "notes": ["across this face the ordered alloy is a stack of pure planes, and each face is tried with only three of its four endings, so which parent compound's layer the contact meets, and a surplus of up to a plane, needn't be a preference", "on this polar face the barrier is rough, as the potential's slope in the semiconductor's middle is followed in a straight line to the face", "every interface is clean and at 0 K; the search lets the outer 3 to 4 Å of each crystal mix, which for a reactive metal can take up most or all of the contact, as that may be only 11 Å thick", "the search is short and can miss the lowest arrangement, and the barriers have no image lowering or band bending", "the k-mesh is shifted to leave out the zone's centre, so states at a band's very edge aren't sampled; a negative barrier means that the Fermi level lies in the band, and its size is rough", "VASP supplied the band edges' small steps from the k-mesh to the true extrema, and the spin–orbit shift", "the two mixed elements' chemical potentials differ as the energies of formation of AlN and GaN do, or as nearly as the contact allows", "in choosing the cells, any more or less N than a stoichiometric face has was priced at whichever end of the semiconductor's range of chemical potentials favours it least", "AlGaN₂ is an ordered crystal, which stands for the alloy with equal parts", "the search could add or remove outer atoms, so the element that meets the contact needn't be the one that usually ends this face"], "caution": "Some of these results are doubtful; see the notes after them.", "electron_barrier_eV": 2.16, "hole_barrier_eV": 2.02, "hse06_band_gap_eV": 4.18, "interface_energy_J_per_m2": 0.06, "interface_energy_with_no_reservoir_J_per_m2": 0.72, "values_are": "means over the cells", "cells_without_a_result": 0, "barrier_standard_error_eV": 0.23, "barrier_standard_error_is": "from these cells' scatter", "chemical_potentials_against_the_elements_eV": {"Al": -2.6, "Ga": -0.65, "N": -0.65, "Y": -1.0, "Sn": -0.33}, "cells": [{"contact_face": "(111)", "contact_strains_percent": [-5.3, -5.3], "area_angstrom2": 34.3, "formula": "Al16Ga19N36Sn13Y7", "electron_barrier_eV": 2.39, "hole_barrier_eV": 1.79, "interface_energy_J_per_m2": 0.03, "rough_electron_barrier_at_the_opposite_face_eV": 0.99, "k_mesh": [6, 6, 1], "largest_force_eV_per_angstrom": 0.08, "relaxation_settled": true, "thickest_mixed_layer_angstrom": 0.0, "contact_atoms": 20, "contact_atoms_over_3.6_angstrom_from_the_semiconductors": 14, "structure_from_the_learned_potential": {"lattice_angstrom": [[6.291, 0.0, 0.0], [-3.145, 5.448, 0.0], [-1.741, -2.664, 38.145]], "species": ["Sn", "Y", "Sn", "Sn", "Y", "Sn", "Y", "N", "N", "N", "N", "Ga", "Ga", "Ga", "Ga", "N", "N", "N", "N", "Al", "Al", "Al", "Al", "N", "N", "N", "N", "Ga", "Ga", "Ga", "Ga", "N", "N", "N", "N", "Al", "Al", "Al", "Al", "N", "N", "N", "N", "Ga", "Ga", "Ga", "Ga", "N", "N", "N", "N", "Al", "Al", "Al", "Al", "N", "N", "N", "N", "Ga", "Ga", "Ga", "Ga", "Al", "N", "N", "N", "N", "Al", "Al", "Al", "N", "Ga", "N", "N", "Ga", "Ga", "N", "Y", "Y", "Sn", "Sn", "Sn", "Y", "Sn", "Sn", "Sn", "Sn", "Y", "Sn", "Sn"], "cartesian_positions_angstrom": [[4.985, 2.463, -15.172], [1.873, 2.416, -15.992], [0.24, 5.112, -15.107], [3.318, 5.178, -15.118], [-1.478, 4.452, -12.51], [1.484, 2.774, -12.652], [4.771, 0.85, -12.306], [4.716, 2.726, -10.664], [3.153, 5.442, -10.659], [-0.009, 5.443, -10.663], [1.578, 2.722, -10.459], [3.142, 1.817, -9.874], [0.008, 1.823, -9.865], [1.57, 4.529, -9.86], [-1.583, 4.546, -9.769], [3.153, 1.811, -7.921], [-0.006, 1.812, -7.917], [-1.573, 4.54, -7.88], [1.573, 4.547, -7.915], [1.574, 2.722, -7.325], [4.718, 2.71, -7.302], [3.157, 0.007, -7.301], [6.279, 0.007, -7.299], [-0.002, 0.001, -5.431], [-1.574, 2.724, -5.433], [3.145, 0.001, -5.432], [1.572, 2.724, -5.446], [1.572, 4.538, -4.749], [3.143, 1.818, -4.749], [-1.573, 4.541, -4.749], [0.001, 1.819, -4.749], [1.573, 4.54, -2.798], [3.145, 1.816, -2.798], [-1.573, 4.54, -2.798], [0.0, 1.816, -2.798], [0.0, 0.0, -2.226], [-1.573, 2.724, -2.226], [3.145, 0.0, -2.226], [1.573, 2.724, -2.226], [0.0, 0.0, -0.334], [-1.573, 2.724, -0.334], [3.145, 0.0, -0.334], [1.573, 2.724, -0.334], [1.573, 4.54, 0.334], [3.145, 1.816, 0.334], [-1.573, 4.54, 0.334], [0.0, 1.816, 0.334], [1.573, 4.54, 2.3], [3.145, 1.816, 2.3], [-1.573, 4.54, 2.3], [0.0, 1.816, 2.3], [0.0, 0.0, 2.872], [-1.573, 2.724, 2.872], [3.145, 0.0, 2.872], [1.573, 2.724, 2.872], [-0.001, 0.004, 4.779], [-1.572, 2.723, 4.779], [3.143, -0.0, 4.767], [1.568, 2.723, 4.779], [1.568, 4.544, 5.412], [3.145, 1.812, 5.412], [-1.57, 4.543, 5.417], [-0.002, 1.816, 5.427], [1.601, 2.741, 7.92], [0.0, 1.816, 7.457], [-1.571, 4.542, 7.39], [3.144, 1.811, 7.384], [1.568, 4.543, 7.385], [-1.604, 2.742, 7.942], [-0.003, 5.448, 7.976], [0.0, -0.035, 7.942], [-1.608, 2.706, 9.859], [3.151, 1.795, 10.59], [3.169, 0.017, 9.864], [-0.034, -0.017, 9.86], [1.554, 4.559, 10.581], [-0.002, 1.818, 10.103], [1.605, 2.744, 9.86], [-1.569, 4.545, 11.064], [0.028, 1.817, 14.497], [-3.159, 1.802, 13.384], [-1.593, 4.486, 14.113], [-4.706, 4.503, 13.364], [-2.92, -0.026, 16.468], [-1.422, 2.691, 17.284], [0.179, -0.185, 16.874], [-4.552, 2.672, 17.186], [-3.022, 2.951, 20.075], [0.122, 3.24, 20.312], [1.723, 0.457, 19.474], [-1.452, 0.448, 19.472]]}, "structure_relaxed_in_r2scan": {"lattice_angstrom": [[6.291, 0.0, 0.0], [-3.145, 5.448, 0.0], [-1.645, -2.7, 38.097]], "species": ["Sn", "Y", "Sn", "Sn", "Y", "Sn", "Y", "N", "N", "N", "N", "Ga", "Ga", "Ga", "Ga", "N", "N", "N", "N", "Al", "Al", "Al", "Al", "N", "N", "N", "N", "Ga", "Ga", "Ga", "Ga", "N", "N", "N", "N", "Al", "Al", "Al", "Al", "N", "N", "N", "N", "Ga", "Ga", "Ga", "Ga", "N", "N", "N", "N", "Al", "Al", "Al", "Al", "N", "N", "N", "N", "Ga", "Ga", "Ga", "Ga", "Al", "N", "N", "N", "N", "Al", "Al", "Al", "N", "Ga", "N", "N", "Ga", "Ga", "N", "Y", "Y", "Sn", "Sn", "Sn", "Y", "Sn", "Sn", "Sn", "Sn", "Y", "Sn", "Sn"], "cartesian_positions_angstrom": [[4.917, 2.575, -15.212], [1.817, 2.602, -15.931], [0.175, 5.278, -15.142], [3.24, 5.365, -15.106], [-1.47, 4.43, -12.559], [1.498, 2.772, -12.635], [4.776, 0.857, -12.368], [4.719, 2.733, -10.621], [3.148, 5.448, -10.618], [-0.003, 5.446, -10.62], [1.578, 2.724, -10.44], [3.148, 1.817, -9.878], [0.003, 1.822, -9.869], [1.571, 4.538, -9.864], [-1.58, 4.553, -9.793], [3.153, 1.814, -7.902], [-0.005, 1.815, -7.9], [-1.574, 4.542, -7.878], [1.573, 4.547, -7.897], [1.575, 2.724, -7.328], [4.718, 2.714, -7.309], [3.155, 0.008, -7.308], [6.281, 0.008, -7.306], [0.0, 0.001, -5.423], [-1.572, 2.725, -5.424], [3.145, 0.0, -5.424], [1.574, 2.724, -5.434], [1.573, 4.539, -4.754], [3.145, 1.817, -4.753], [-1.572, 4.54, -4.752], [0.002, 1.818, -4.753], [1.573, 4.54, -2.798], [3.145, 1.816, -2.798], [-1.573, 4.54, -2.798], [0.0, 1.816, -2.798], [0.0, 0.0, -2.226], [-1.573, 2.724, -2.226], [3.145, 0.0, -2.226], [1.573, 2.724, -2.226], [0.0, 0.0, -0.334], [-1.573, 2.724, -0.334], [3.145, 0.0, -0.334], [1.573, 2.724, -0.334], [1.573, 4.54, 0.334], [3.145, 1.816, 0.334], [-1.573, 4.54, 0.334], [0.0, 1.816, 0.334], [1.573, 4.54, 2.3], [3.145, 1.816, 2.3], [-1.573, 4.54, 2.3], [0.0, 1.816, 2.3], [0.0, 0.0, 2.872], [-1.573, 2.724, 2.872], [3.145, 0.0, 2.872], [1.573, 2.724, 2.872], [-0.0, -0.003, 4.76], [-1.574, 2.723, 4.759], [3.144, -0.002, 4.761], [1.574, 2.723, 4.76], [1.573, 4.539, 5.429], [3.146, 1.815, 5.429], [-1.575, 4.537, 5.433], [-0.001, 1.814, 5.426], [1.569, 2.719, 7.954], [0.0, 1.814, 7.382], [-1.577, 4.535, 7.389], [3.145, 1.816, 7.386], [1.575, 4.535, 7.385], [-1.568, 2.718, 7.982], [-0.002, 5.443, 7.956], [-0.001, 0.003, 7.98], [-1.566, 2.675, 9.864], [3.145, 1.802, 10.499], [3.168, 0.008, 9.828], [-0.038, 0.025, 9.86], [1.564, 4.539, 10.506], [-0.0, 1.812, 10.616], [1.565, 2.714, 9.85], [-1.572, 4.541, 11.016], [-0.026, 1.738, 14.225], [-3.249, 1.724, 13.274], [-1.76, 4.348, 14.136], [-4.82, 4.442, 13.269], [-2.983, -0.013, 16.372], [-1.496, 2.734, 17.108], [0.104, -0.152, 16.771], [-4.642, 2.686, 17.005], [-2.943, 3.043, 20.146], [0.183, 3.345, 20.199], [1.776, 0.604, 19.383], [-1.383, 0.518, 19.395]]}}, {"contact_face": "(111)", "contact_strains_percent": [-5.3, -5.3], "area_angstrom2": 34.3, "formula": "Al16Ga19N36Sn13Y6", "electron_barrier_eV": 1.93, "hole_barrier_eV": 2.26, "interface_energy_J_per_m2": 0.09, "rough_electron_barrier_at_the_opposite_face_eV": 1.23, "k_mesh": [6, 6, 1], "largest_force_eV_per_angstrom": 0.045, "relaxation_settled": true, "thickest_mixed_layer_angstrom": 0.0, "contact_atoms": 19, "contact_atoms_over_3.6_angstrom_from_the_semiconductors": 12, "structure_from_the_learned_potential": {"lattice_angstrom": [[6.291, 0.0, 0.0], [-3.145, 5.448, 0.0], [1.75, 0.817, 37.203]], "species": ["Y", "Sn", "Sn", "Sn", "Y", "Sn", "Y", "N", "N", "N", "N", "Ga", "Ga", "Ga", "Ga", "N", "N", "N", "N", "Al", "Al", "Al", "Al", "N", "N", "N", "N", "Ga", "Ga", "Ga", "Ga", "N", "N", "N", "N", "Al", "Al", "Al", "Al", "N", "N", "N", "N", "Ga", "Ga", "Ga", "Ga", "N", "N", "N", "N", "Al", "Al", "Al", "Al", "N", "N", "N", "N", "Ga", "Ga", "Ga", "Ga", "N", "N", "N", "N", "Al", "Al", "Al", "Al", "N", "N", "N", "N", "Ga", "Ga", "Ga", "Y", "Sn", "Sn", "Sn", "Y", "Sn", "Sn", "Sn", "Sn", "Y", "Sn", "Sn"], "cartesian_positions_angstrom": [[3.854, 3.214, -15.552], [5.628, 0.537, -15.12], [0.771, 3.019, -15.124], [2.621, 0.294, -15.354], [1.427, 4.614, -12.47], [-1.426, 2.637, -12.617], [1.438, 0.978, -12.373], [-0.001, 5.446, -10.675], [1.571, 2.734, -10.666], [3.133, 5.439, -10.664], [4.711, 2.726, -10.438], [3.142, 1.813, -9.881], [-1.573, 4.542, -9.88], [-0.008, 1.819, -9.857], [1.588, 4.53, -9.759], [3.137, 1.81, -7.924], [-1.572, 4.549, -7.923], [0.008, 1.811, -7.912], [1.575, 4.538, -7.875], [4.716, 2.725, -7.331], [3.132, 0.008, -7.303], [1.575, 2.707, -7.298], [0.016, 0.006, -7.298], [0.0, 0.001, -5.431], [-1.574, 2.725, -5.449], [3.144, 0.001, -5.433], [1.572, 2.723, -5.43], [1.572, 4.541, -4.748], [3.148, 1.818, -4.749], [-1.573, 4.538, -4.749], [-0.004, 1.819, -4.75], [1.573, 4.54, -2.798], [3.145, 1.816, -2.798], [-1.573, 4.54, -2.798], [0.0, 1.816, -2.798], [0.0, 0.0, -2.226], [-1.573, 2.724, -2.226], [3.145, 0.0, -2.226], [1.573, 2.724, -2.226], [0.0, 0.0, -0.334], [-1.573, 2.724, -0.334], [3.145, 0.0, -0.334], [1.573, 2.724, -0.334], [1.573, 4.54, 0.334], [3.145, 1.816, 0.334], [-1.573, 4.54, 0.334], [0.0, 1.816, 0.334], [1.573, 4.54, 2.3], [3.145, 1.816, 2.3], [-1.573, 4.54, 2.3], [0.0, 1.816, 2.3], [0.0, 0.0, 2.872], [-1.573, 2.724, 2.872], [3.145, 0.0, 2.872], [1.573, 2.724, 2.872], [-0.001, 0.001, 4.772], [-1.574, 2.725, 4.771], [3.144, 0.001, 4.771], [1.572, 2.724, 4.777], [1.572, 4.544, 5.422], [3.148, 1.815, 5.423], [-1.573, 4.541, 5.422], [-0.004, 1.816, 5.422], [-1.573, 4.541, 7.389], [1.573, 4.545, 7.402], [-0.003, 1.814, 7.403], [3.148, 1.814, 7.404], [1.572, 2.725, 7.915], [-1.573, 2.74, 7.962], [-0.014, 5.441, 7.962], [-3.132, 5.441, 7.961], [1.571, 2.726, 9.833], [-1.575, 2.731, 9.868], [-0.008, 5.447, 9.868], [-3.14, 5.446, 9.867], [3.148, 1.816, 10.436], [-0.007, 1.814, 10.431], [1.572, 4.549, 10.431], [-1.577, 4.542, 11.167], [3.179, 1.796, 13.229], [1.601, 4.55, 13.242], [0.007, 1.805, 13.243], [1.541, 2.749, 15.976], [-1.61, 2.841, 15.891], [-3.127, 5.442, 15.907], [-0.12, 5.428, 15.891], [-0.024, 3.646, 18.668], [4.651, 0.947, 18.522], [3.133, 3.685, 19.113], [1.522, 0.898, 19.116]]}, "structure_relaxed_in_r2scan": {"lattice_angstrom": [[6.291, 0.0, 0.0], [-3.145, 5.448, 0.0], [1.564, 0.92, 37.239]], "species": ["Y", "Sn", "Sn", "Sn", "Y", "Sn", "Y", "N", "N", "N", "N", "Ga", "Ga", "Ga", "Ga", "N", "N", "N", "N", "Al", "Al", "Al", "Al", "N", "N", "N", "N", "Ga", "Ga", "Ga", "Ga", "N", "N", "N", "N", "Al", "Al", "Al", "Al", "N", "N", "N", "N", "Ga", "Ga", "Ga", "Ga", "N", "N", "N", "N", "Al", "Al", "Al", "Al", "N", "N", "N", "N", "Ga", "Ga", "Ga", "Ga", "N", "N", "N", "N", "Al", "Al", "Al", "Al", "N", "N", "N", "N", "Ga", "Ga", "Ga", "Y", "Sn", "Sn", "Sn", "Y", "Sn", "Sn", "Sn", "Sn", "Y", "Sn", "Sn"], "cartesian_positions_angstrom": [[4.025, 3.121, -15.556], [5.821, 0.421, -15.147], [0.971, 2.915, -15.148], [2.841, 0.172, -15.363], [1.38, 4.648, -12.543], [-1.474, 2.667, -12.589], [1.438, 0.984, -12.436], [0.0, 5.447, -10.622], [1.564, 2.73, -10.619], [3.137, 5.452, -10.619], [4.707, 2.73, -10.413], [3.133, 1.814, -9.88], [-1.578, 4.551, -9.88], [-0.007, 1.82, -9.859], [1.586, 4.532, -9.789], [3.132, 1.813, -7.898], [-1.577, 4.552, -7.898], [0.002, 1.814, -7.891], [1.57, 4.541, -7.874], [4.711, 2.728, -7.336], [3.131, 0.008, -7.311], [1.57, 2.713, -7.307], [0.008, 0.008, -7.307], [-0.003, 0.001, -5.42], [-1.576, 2.726, -5.435], [3.143, 0.001, -5.422], [1.57, 2.725, -5.42], [1.57, 4.541, -4.755], [3.145, 1.818, -4.758], [-1.575, 4.539, -4.758], [-0.006, 1.819, -4.758], [1.573, 4.54, -2.798], [3.145, 1.816, -2.798], [-1.573, 4.54, -2.798], [0.0, 1.816, -2.798], [0.0, 0.0, -2.226], [-1.573, 2.724, -2.226], [3.145, 0.0, -2.226], [1.573, 2.724, -2.226], [0.0, 0.0, -0.334], [-1.573, 2.724, -0.334], [3.145, 0.0, -0.334], [1.573, 2.724, -0.334], [1.573, 4.54, 0.334], [3.145, 1.816, 0.334], [-1.573, 4.54, 0.334], [0.0, 1.816, 0.334], [1.573, 4.54, 2.3], [3.145, 1.816, 2.3], [-1.573, 4.54, 2.3], [0.0, 1.816, 2.3], [0.0, 0.0, 2.872], [-1.573, 2.724, 2.872], [3.145, 0.0, 2.872], [1.573, 2.724, 2.872], [0.001, -0.001, 4.762], [-1.571, 2.723, 4.761], [3.147, -0.001, 4.761], [1.574, 2.723, 4.766], [1.574, 4.542, 5.429], [3.15, 1.813, 5.429], [-1.571, 4.539, 5.428], [-0.001, 1.814, 5.429], [-1.57, 4.538, 7.381], [1.575, 4.542, 7.39], [-0.0, 1.813, 7.39], [3.152, 1.812, 7.39], [1.576, 2.722, 7.93], [-1.57, 2.733, 7.979], [-0.006, 5.441, 7.979], [-3.134, 5.442, 7.975], [1.577, 2.721, 9.82], [-1.569, 2.722, 9.866], [0.004, 5.446, 9.866], [-3.145, 5.448, 9.86], [3.149, 1.814, 10.485], [0.003, 1.814, 10.48], [1.577, 4.538, 10.48], [-1.575, 4.542, 11.165], [3.167, 1.805, 13.228], [1.535, 4.598, 13.233], [-0.068, 1.819, 13.233], [1.477, 2.781, 15.886], [-1.658, 2.862, 15.874], [-3.162, 5.459, 15.858], [-0.16, 5.455, 15.876], [0.02, 3.623, 18.677], [4.657, 0.946, 18.473], [3.166, 3.684, 19.167], [1.54, 0.868, 19.167]]}}], "notes_on_the_results": {"notes": ["the search could add or remove atoms at the chemical potentials given, as if from a reservoir, and the interface energy includes what that gained; had the two crystals been their only source, with pure elements left over or the alloy's proportions shifted, the same cells would give 0.72 J/m², or less if those elements reacted in turn", "in cell 1 the thin contact has sheared, changed its structure or lost its order, as most atoms in its middle have left its crystal's sites, and the interface energy includes what that gained"]}, "run_times": ["structure search with the learned potential PET-MAD, 2 runs (90 to 91 atoms): 444 to 570 s each on 16 vCPUs (AMD EPYC).", "r²SCAN relaxation in our DFT code, 2 runs (90 to 91 atoms): 170 to 371 s each on 16 vCPUs (AMD EPYC).", "r²SCAN single point in our DFT code (91 atoms): 238 s on 16 vCPUs (AMD EPYC).", "r²SCAN single point in our DFT code (90 atoms): 121 s on 16 vCPUs (AMD EPYC)."]}